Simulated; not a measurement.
{"material": "amorphous Hf₀.₈B₀.₂O₁.₉ on Si", "family": "amorphous insulators on silicon, germanium and other cubic channels", "design": {"channel": "Si", "host": "Hf", "guest": "B", "share": 0.2, "nitrogen": 0}, "what": "one cell of amorphous Hf₀.₈B₀.₂O₁.₉", "formula": "Hf32B8O76", "method": "Quenched from the melt with the learned potential PET-MAD, which also gave the vibrations, and relaxed with its cell in r²SCAN (our DFT code). The gap with vibrations is from one snapshot, so its difference from the gap at rest is noisy. A gap is at Γ. It passes over one filled level for every 20 anions, and up to as many empty ones that are spread over fewer than ten atoms. The optical permittivity is from r²SCAN in VASP.", "check_against_measurements": {"summary": "This method failed its check, against internal photoemission from one group on 12 channels and photoemission from seven groups on silicon. Between channels, a change in the insulator's conduction edge over the channel's valence edge was 0.68 eV off (root mean square), where 0.5 was allowed and predicting no change gives 0.70. A change of insulator was 0.69 eV off for electrons, against 0.64, and 0.87 for holes, against 0.92. Without silica, both were about twice as far off as predicting no change. Against internal photoemission, the conduction edges of insulators other than silica lay 0.5 eV too low on silicon, on average, and 0.5 eV too high on germanium. Barriers for holes were 0.7 eV too high on average, and Al₂O₃'s and HfO₂'s on silicon 0.9 to 2.3 eV too high. Nine of the alloy channels weren't compared, SiGe among them. The channel's gap, which the barrier for electrons subtracts, is unchecked, as are the density, the permittivity and the bonds.", "properties": {}}, "caveats": ["By our own rule, a cell is partly crystallised if its cations' strongest Bragg peak is over half a perfect crystal's. Glassy ones have 0.15 to 0.4 of it, and some lie between.", "The hybrid's gaps of these glasses can miss those of real films by about 2 eV either way. Silica's is 9.9 eV against a measured 8.9 (Afanas'ev and Stesmans, 2000)."], "quench_ps": 15.0, "partly_crystallised": false, "density_g_cm3": 7.64, "optical_permittivity_zz": 3.662, "gap_ev": {"r2scan": 4.848, "hse06": 5.985, "dielectric_dependent_pbe0": 6.982, "dielectric_dependent_pbe0_with_vibrations": 6.749}, "cations": {"B": {"anions_around": 3.125, "median_bond_angstrom": 1.386}, "Hf": {"anions_around": 6.438, "median_bond_angstrom": 2.11}}, "largest_force_left_ev_angstrom": 0.029, "structure_from_learned_potential": {"lattice_angstrom": [[11.521, 0.0, 0.0], [0.0, 11.521, 0.0], [0.0, 0.0, 11.521]], "sites_fractional": [["O", 0.8848, 0.7599, 0.0825], ["O", 0.2155, 0.4309, 0.9844], ["O", 0.2564, 0.6969, 0.6587], ["O", 0.4495, 0.3558, 0.2726], ["O", 0.6667, 0.3799, 0.5371], ["O", 0.4871, 0.6318, 0.3777], ["O", 0.151, 0.8585, 0.6906], ["Hf", 0.5527, 0.4487, 0.9595], ["O", 0.5491, 0.2045, 0.6882], ["O", 0.4801, 0.696, 0.1618], ["O", 0.4067, 0.5238, 0.629], ["O", 0.7287, 0.124, 0.7599], ["O", 0.3885, 0.4355, 0.865], ["O", 0.3131, 0.2563, 0.7007], ["Hf", 0.0524, 0.8024, 0.1166], ["O", 0.5304, 0.6292, 0.9392], ["Hf", 0.4362, 0.5329, 0.2287], ["Hf", 0.8128, 0.8223, 0.9356], ["O", 0.7885, 0.6872, 0.8196], ["O", 0.4485, 0.1189, 0.4243], ["O", 0.4457, 0.9954, 0.6609], ["Hf", 0.3884, 0.6671, 0.5217], ["Hf", 0.2299, 0.318, 0.8372], ["Hf", 0.8254, 0.1784, 0.275], ["Hf", 0.4963, 0.9646, 0.4924], ["O", 0.0019, 0.3, 0.1262], ["Hf", 0.3097, 0.9169, 0.2396], ["O", 0.2061, 0.2872, 0.4641], ["O", 0.8378, 0.5635, 0.418], ["B", 0.9098, 0.0216, 0.0443], ["Hf", 0.8675, 0.373, 0.0287], ["Hf", 0.2885, 0.4065, 0.5758], ["O", 0.8867, 0.3027, 0.6404], ["O", 0.9288, 0.0841, 0.141], ["O", 0.5302, 0.06, 0.8828], ["O", 0.1816, 0.2934, 0.2473], ["B", 0.1506, 0.7485, 0.6397], ["O", 0.624, 0.8406, 0.4718], ["O", 0.8789, 0.402, 0.8361], ["O", 0.0295, 0.4249, 0.5318], ["Hf", 0.4087, 0.1206, 0.7806], ["O", 0.6888, 0.635, 0.2129], ["B", 0.703, 0.5242, 0.1732], ["O", 0.5878, 0.4891, 0.7847], ["O", 0.2668, 0.0025, 0.8073], ["B", 0.7397, 0.8044, 0.4684], ["O", 0.6485, 0.2268, 0.3357], ["O", 0.062, 0.2921, 0.8092], ["O", 0.1135, 0.7842, 0.9447], ["Hf", 0.3403, 0.8625, 0.7101], ["Hf", 0.1189, 0.6114, 0.9353], ["Hf", 0.4959, 0.7955, 0.0078], ["B", 0.6646, 0.9954, 0.1896], ["O", 0.2656, 0.5168, 0.2348], ["O", 0.3489, 0.2117, 0.9285], ["O", 0.8077, 0.7901, 0.5615], ["O", 0.8701, 0.317, 0.3822], ["Hf", 0.5698, 0.2468, 0.4963], ["O", 0.6038, 0.4567, 0.155], ["O", 0.4044, 0.4826, 0.0589], ["Hf", 0.586, 0.7701, 0.2919], ["Hf", 0.8632, 0.6416, 0.277], ["O", 0.7604, 0.273, 0.1483], ["O", 0.1901, 0.4481, 0.7209], ["O", 0.0148, 0.7289, 0.2846], ["O", 0.5873, 0.2776, 0.9933], ["Hf", 0.1627, 0.6278, 0.3255], ["B", 0.3242, 0.1823, 0.0453], ["O", 0.0045, 0.1609, 0.3349], ["O", 0.9331, 0.8474, 0.7965], ["O", 0.4644, 0.8996, 0.3269], ["O", 0.8553, 0.5416, 0.6529], ["O", 0.2506, 0.5573, 0.4662], ["Hf", 0.1173, 0.4322, 0.1401], ["O", 0.0015, 0.0728, 0.7788], ["B", 0.3268, 0.4919, 0.9618], ["O", 0.0433, 0.4858, 0.2928], ["Hf", 0.0109, 0.4384, 0.7084], ["O", 0.058, 0.7096, 0.5811], ["O", 0.7273, 0.4798, 0.9699], ["Hf", 0.4376, 0.6142, 0.7881], ["O", 0.4812, 0.7263, 0.6619], ["O", 0.7414, 0.0225, 0.2746], ["O", 0.8177, 0.4928, 0.1723], ["O", 0.3631, 0.8489, 0.5241], ["O", 0.4011, 0.7916, 0.8555], ["Hf", 0.0889, 0.9428, 0.8363], ["O", 0.2593, 0.7644, 0.3079], ["O", 0.418, 0.3287, 0.4877], ["Hf", 0.331, 0.2363, 0.3444], ["O", 0.1272, 0.6388, 0.1165], ["Hf", 0.5734, 0.2627, 0.1774], ["O", 0.9997, 0.9567, 0.999], ["O", 0.2103, 0.1512, 0.0569], ["O", 0.8035, 0.0002, 0.9927], ["O", 0.7665, 0.7753, 0.3547], ["O", 0.8279, 0.2191, 0.9415], ["Hf", 0.8971, 0.207, 0.7819], ["Hf", 0.6691, 0.1232, 0.9515], ["Hf", 0.052, 0.328, 0.3844], ["Hf", 0.9103, 0.7183, 0.679], ["O", 0.4011, 0.1949, 0.1348], ["B", 0.6448, 0.132, 0.6743], ["O", 0.3745, 0.8977, 0.0874], ["O", 0.0235, 0.6016, 0.7893], ["O", 0.0023, 0.4923, 0.0131], ["O", 0.6178, 0.087, 0.1223], ["O", 0.2935, 0.6044, 0.914], ["O", 0.6296, 0.8841, 0.1654], ["Hf", 0.7537, 0.522, 0.8022], ["Hf", 0.1067, 0.1222, 0.1941], ["O", 0.1313, 0.9398, 0.1874], ["O", 0.6479, 0.0871, 0.5621], ["Hf", 0.8272, 0.4214, 0.5131], ["O", 0.2557, 0.0814, 0.2948], ["O", 0.6472, 0.8415, 0.9401]]}, "structure_after_r2scan": {"lattice_angstrom": [[11.581, -0.015, -0.167], [-0.015, 11.426, 0.149], [-0.167, 0.149, 11.526]], "sites_fractional": [["O", 0.8836, 0.7568, 0.0818], ["O", 0.2153, 0.4319, 0.986], ["O", 0.2558, 0.6988, 0.6555], ["O", 0.4572, 0.3511, 0.2793], ["O", 0.6663, 0.3865, 0.5265], ["O", 0.4849, 0.6316, 0.3791], ["O", 0.1472, 0.856, 0.6937], ["Hf", 0.5523, 0.4516, 0.9598], ["O", 0.5499, 0.2075, 0.6858], ["O", 0.4786, 0.6954, 0.161], ["O", 0.4042, 0.5266, 0.6287], ["O", 0.7283, 0.1262, 0.7641], ["O", 0.3851, 0.4376, 0.8674], ["O", 0.3133, 0.2603, 0.7052], ["Hf", 0.052, 0.803, 0.1144], ["O", 0.5259, 0.6315, 0.941], ["Hf", 0.4392, 0.53, 0.2295], ["Hf", 0.812, 0.8212, 0.9316], ["O", 0.7922, 0.6828, 0.8192], ["O", 0.451, 0.1203, 0.4236], ["O", 0.4425, 0.9994, 0.6584], ["Hf", 0.3838, 0.6701, 0.5171], ["Hf", 0.23, 0.3177, 0.8419], ["Hf", 0.8287, 0.1735, 0.2756], ["Hf", 0.4975, 0.964, 0.4936], ["O", 0.0006, 0.2982, 0.1306], ["Hf", 0.3122, 0.917, 0.2371], ["O", 0.2076, 0.2851, 0.4666], ["O", 0.8508, 0.564, 0.413], ["B", 0.9077, 0.019, 0.0443], ["Hf", 0.8669, 0.3749, 0.0301], ["Hf", 0.2891, 0.4043, 0.5792], ["O", 0.8812, 0.3043, 0.6435], ["O", 0.9301, 0.0794, 0.141], ["O", 0.5328, 0.0578, 0.8818], ["O", 0.1823, 0.2908, 0.2497], ["B", 0.148, 0.7477, 0.6398], ["O", 0.624, 0.8396, 0.4719], ["O", 0.8797, 0.4024, 0.8366], ["O", 0.0281, 0.419, 0.5336], ["Hf", 0.4087, 0.1206, 0.7796], ["O", 0.6839, 0.6313, 0.221], ["B", 0.7023, 0.5235, 0.1768], ["O", 0.5828, 0.495, 0.785], ["O", 0.2658, 0.0054, 0.802], ["B", 0.7392, 0.8057, 0.4677], ["O", 0.6534, 0.2192, 0.3361], ["O", 0.0621, 0.2926, 0.813], ["O", 0.1123, 0.7849, 0.9456], ["Hf", 0.3362, 0.8663, 0.7052], ["Hf", 0.1203, 0.6113, 0.9373], ["Hf", 0.4958, 0.7981, 0.0069], ["B", 0.6647, 0.9913, 0.1874], ["O", 0.271, 0.5124, 0.2373], ["O", 0.3511, 0.2065, 0.9297], ["O", 0.8093, 0.7939, 0.5609], ["O", 0.8715, 0.3119, 0.3845], ["Hf", 0.5706, 0.2496, 0.4932], ["O", 0.6056, 0.4541, 0.1543], ["O", 0.406, 0.48, 0.0611], ["Hf", 0.5827, 0.7694, 0.2938], ["Hf", 0.8616, 0.6498, 0.2732], ["O", 0.7615, 0.271, 0.149], ["O", 0.1894, 0.4476, 0.7205], ["O", 0.0176, 0.7302, 0.281], ["O", 0.5858, 0.2776, 0.9938], ["Hf", 0.1652, 0.6263, 0.3195], ["B", 0.3235, 0.1837, 0.0467], ["O", 0.0083, 0.1573, 0.3349], ["O", 0.9319, 0.8488, 0.7944], ["O", 0.4676, 0.9038, 0.3252], ["O", 0.8544, 0.5424, 0.6499], ["O", 0.2477, 0.5575, 0.4656], ["Hf", 0.1202, 0.429, 0.1415], ["O", 0.0003, 0.0748, 0.7799], ["B", 0.327, 0.4927, 0.9638], ["O", 0.0495, 0.4815, 0.292], ["Hf", 0.0111, 0.4393, 0.7082], ["O", 0.0549, 0.7093, 0.581], ["O", 0.7271, 0.4781, 0.9648], ["Hf", 0.4328, 0.6184, 0.7866], ["O", 0.4763, 0.7322, 0.6603], ["O", 0.7452, 0.0154, 0.2708], ["O", 0.8168, 0.4976, 0.1697], ["O", 0.3596, 0.8542, 0.5189], ["O", 0.3994, 0.796, 0.8528], ["Hf", 0.0879, 0.942, 0.8351], ["O", 0.2665, 0.7621, 0.3111], ["O", 0.4172, 0.3293, 0.4918], ["Hf", 0.3305, 0.2368, 0.3475], ["O", 0.1314, 0.6387, 0.1198], ["Hf", 0.5741, 0.2591, 0.1793], ["O", 0.9952, 0.9548, 0.9967], ["O", 0.2069, 0.1632, 0.0564], ["O", 0.8002, 0.9983, 0.9941], ["O", 0.764, 0.7768, 0.355], ["O", 0.8286, 0.2202, 0.9453], ["Hf", 0.8958, 0.2089, 0.787], ["Hf", 0.669, 0.1263, 0.9532], ["Hf", 0.0526, 0.3249, 0.3869], ["Hf", 0.9116, 0.7188, 0.6796], ["O", 0.4005, 0.1952, 0.1376], ["B", 0.6445, 0.1336, 0.6765], ["O", 0.3741, 0.8988, 0.0856], ["O", 0.0271, 0.6022, 0.789], ["O", 0.003, 0.4936, 0.015], ["O", 0.6163, 0.0854, 0.1219], ["O", 0.293, 0.6073, 0.9166], ["O", 0.6258, 0.8806, 0.1615], ["Hf", 0.7509, 0.5193, 0.7962], ["Hf", 0.1069, 0.1224, 0.1946], ["O", 0.1353, 0.9395, 0.1818], ["O", 0.6477, 0.0875, 0.5661], ["Hf", 0.8287, 0.4207, 0.5088], ["O", 0.2574, 0.0796, 0.2953], ["O", 0.6484, 0.8356, 0.9372]]}, "run_times": ["r²SCAN and HSE06 on the channel's crystal in our DFT code (8 atoms): 26 s on 16 vCPUs (Intel Xeon).", "melt, quench and vibrations of the glass with PET-MAD, 6 runs (116 atoms): 1,076 to 4,463 s each on 4 vCPUs (AMD EPYC, Intel Xeon).", "r²SCAN relaxation of the glass in our DFT code, 6 runs (116 atoms): 196 to 1,174 s each on 16 vCPUs (AMD EPYC, Intel Xeon).", "levels of the glass in our DFT code, once with HSE06 and twice with dielectric-dependent PBE0, 6 runs (116 atoms): 834 to 1,668 s each on 16 vCPUs (Intel Xeon).", "melt and quench of the insulator on the channel with PET-MAD, 10 runs (220 atoms): 601 to 1,314 s each on 16 vCPUs (AMD EPYC, Intel Xeon).", "r²SCAN relaxation of the stack in our DFT code, 10 runs (220 atoms): 128 to 435 s each on 16 vCPUs (AMD EPYC, Intel Xeon)."]}